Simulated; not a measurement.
{"reaction": "SiCl3(OiPr) → SiCl3 + OiPr", "what": "Loss of OiPr from trichloro(isopropoxy)silane as a radical, in the gas", "ligands": {"OiPr": "isopropoxo"}, "about": "Each species is calculated as one uncharged molecule in vacuum, in its lowest form found, whatever its form in a real solid, liquid or vapour. Molecules are chosen to fill series, and some have never been made.", "series": ["Loss of OiPr from MCl3(OiPr) as a radical, in the gas", "Loss of X from SiCl3X as a radical, in the gas", "Loss of OiPr from Si(OiPr)Z3 as a radical, in the gas", "Loss of OiPr from Si(OiPr)ₙCl₄₋ₙ as a radical, in the gas"], "method": {"program": "The DFT code, in Gaussian basis sets, with all electrons and scalar relativity (X2C).", "structures": "Shapes, conformers and spins were searched with the learned potential OrbMol-v2. The lowest few of each spin were then relaxed in PBE0-D3(BJ), which also gave the harmonic vibrations. That used x2c-TZVPPall on C and H, and the energies' basis on other atoms.", "energies": "Single points on those structures, each with a search for lower electronic states, in x2c-TZVPPall (quadruple zeta from K on) with added diffuse functions, and with no counterpoise correction. Open shells are unrestricted, and so is a singlet where that lowers it. Each species has the spin that is lowest in ωB97M-V, which is the main method. ωB97M(2) is a double hybrid.", "CCSD(T)": "On restricted Hartree–Fock orbitals, in x2c-TZVPPall, plus MP2's change on going to x2c-QZVPPall with added diffuse functions. Hf to Hg instead have cc-pwCVTZ-PP and cc-pwCVQZ-PP, with core potentials. The valence is correlated, with any shells just under it, and the rest is frozen. It isn't extrapolated to a complete basis.", "thermal_terms": "An ideal gas at 1 bar, of rigid rotors with PBE0-D3(BJ)'s unscaled harmonic vibrations. The entropy of modes under about 100 cm⁻¹ is damped by Grimme's formula. Only one conformer counts, so entropies and free energies of floppy molecules are rough. All the methods share these terms, and the spin–orbit shift.", "charges_and_bond_orders": "Intrinsic charges and spin populations come from the DFT code's own form of intrinsic atomic orbitals, and bond orders are Wiberg–Mayer indices in similar orbitals.", "spin_orbit_coupling": "Only degenerate radicals' first-order lowering is counted, from their PBE0 orbitals, or for a free atom from the DFT code's built-in PBE atom."}, "check_against_measurements": "This reaction counts as unchecked, as the check had too few cases like it. On 36 measured main-group bond enthalpies (nearly all to H, halogens or alkyls, and none of them to Ga or In), ωB97M-V is off by a mean of 10 kJ/mol (3.1%), and passes the marks that were set beforehand.", "check_of_the_search": "Of 139 random reactions that were searched again, with 2.5 times the effort and other random starts, 0 of 263 species and 2 of 32 saddles came out over 4 kJ/mol lower. The largest fall in a barrier was 41 kJ/mol (13%). The reaction enthalpies moved by a mean of 0.1 kJ/mol (0.04%). That leaves out 1 whose repeat hadn't ended.", "products_less_reactants": {"enthalpy_at_298_K_kJ_per_mol": {"ωB97M-V": 500.2, "PBE0-D3(BJ)": 468.5, "r²SCAN-D4": 462.8, "ωB97M(2)": 505.1, "CCSD(T)": 506.5}, "agreement": "The 5 values agree on its sign. They span 44 kJ/mol, or 9% of ωB97M-V's.", "its_parts_kJ_per_mol": {"ωB97M-V electronic energy": 513.1, "spin–orbit shift": 0.0, "PBE0-D3(BJ) zero-point energy": -14.0, "heating to 298 K": 1.1}, "PBE0-D3(BJ)_entropy_at_298_K_J_per_mol_K": 188, "ωB97M-V_Gibbs_energy_at_1_bar_kJ_per_mol": {"298 K": 444, "500 K": 404, "700 K": 363}, "D3(BJ)_dispersion's_part_of_PBE0's_value_kJ_per_mol": 13.9}, "the_broken_bond_in_PBE0-D3(BJ)": {"ligand": "OiPr", "distances_Å": {"Si–O": 1.604}, "bond_order": 0.81, "relaxed_force_constant_N_per_m": 538, "ligand's_intrinsic_charge_e": -0.4, "ligand's_Bader_charge_e": -0.79, "electronic_energy_to_part_the_unrelaxed_fragments_kJ_per_mol": 490, "their_relaxation_afterwards_kJ_per_mol": {"the rest": -1, "the ligand": -9}}, "ceilings_on_the_rate": {"method": "A rough ceiling, as no path was searched: the equilibrium constant, times the rate at which the two products would rejoin if every collision of hard spheres 5 Å across did so, and at most kT/h. A barrier to rejoining, a change of spin or the need to line up makes the real rate lower, perhaps by powers of ten. It's the forward rate alone, in the high-pressure limit, so a small molecule at a reactor's pressure can be far slower, and a surface far faster. The rates aren't checked against measurements, and an error of 10 kJ/mol changes one 8-fold at 300 °C. The methods share their entropies, whose error can be tenfold too, and isn't in the spread.", "200 °C": {"log10_of_the_rate_per_s": {"ωB97M-V": -35.4, "PBE0-D3(BJ)": -31.9, "r²SCAN-D4": -31.2, "ωB97M(2)": -35.9, "CCSD(T)": -36.1}, "spread_across_methods_in_powers_of_ten": 4.8, "in_ωB97M-V": {"set_by": "the products' parting", "ΔH_kJ_per_mol": 499, "log10_of_the_prefactor_of_exp(−ΔH/RT)_per_s": 19.7}}, "300 °C": {"log10_of_the_rate_per_s": {"ωB97M-V": -25.7, "PBE0-D3(BJ)": -22.8, "r²SCAN-D4": -22.3, "ωB97M(2)": -26.2, "CCSD(T)": -26.3}, "spread_across_methods_in_powers_of_ten": 4.0, "in_ωB97M-V": {"set_by": "the products' parting", "ΔH_kJ_per_mol": 498, "log10_of_the_prefactor_of_exp(−ΔH/RT)_per_s": 19.7}}, "400 °C": {"log10_of_the_rate_per_s": {"ωB97M-V": -18.9, "PBE0-D3(BJ)": -16.4, "r²SCAN-D4": -16.0, "ωB97M(2)": -19.3, "CCSD(T)": -19.4}, "spread_across_methods_in_powers_of_ten": 3.4, "in_ωB97M-V": {"set_by": "the products' parting", "ΔH_kJ_per_mol": 497, "log10_of_the_prefactor_of_exp(−ΔH/RT)_per_s": 19.7}}}, "species": [{"species": "SiCl3(OiPr)", "name": "trichloro(isopropoxy)silane", "formula": "C3H7Cl3OSi", "spin": "singlet", "starts_relaxed": {"by the learned potential": 24, "by DFT, until clearly higher": 3}, "in_PBE0-D3(BJ)": {"bonds_to_the_centre": [{"ligand": "Cl", "count": 1, "distances_Å": {"Si–Cl": 2.019}, "bond_order": 0.92, "relaxed_force_constant_N_per_m": 312, "ligand's_intrinsic_charge_e": -0.29}, {"ligand": "Cl", "count": 2, "distances_Å": {"Si–Cl": 2.036}, "bond_order": 0.88, "relaxed_force_constant_N_per_m": 288, "ligand's_intrinsic_charge_e": -0.31}, {"ligand": "OiPr", "count": 1, "distances_Å": {"Si–O": 1.604}, "bond_order": 0.81, "relaxed_force_constant_N_per_m": 538, "ligand's_intrinsic_charge_e": -0.4}], "angles_degrees": {"Cl–Si–Cl": [107, 110], "Cl–Si–O": [108, 111]}, "centre's_charge_e": {"intrinsic": 1.32, "Bader": 3.06}, "dipole_moment_D": 2.27, "highest_filled_level_eV": -8.84, "orbital_gap_eV": 8.41, "zero_point_energy_kJ_per_mol": 275.1, "entropy_at_298_K_J_per_mol_K": 432, "strongest_harmonic_infrared_bands_[cm⁻¹,km/mol]": [[598, 190], [630, 196], [1088, 341], [1138, 116], [3141, 62]], "atoms_Å": "Si 0.000 0.000 0.000; Cl -0.931 0.906 -1.546; Cl -0.196 1.131 1.682; Cl 1.992 -0.160 -0.392; C 0.220 -3.638 0.498; C -0.284 -2.398 1.197; C -1.479 -2.654 2.084; O -0.673 -1.444 0.190; H 1.075 -3.403 -0.137; H 0.528 -4.385 1.231; H -0.569 -4.064 -0.124; H 0.526 -1.967 1.798; H -1.223 -3.373 2.864; H -2.304 -3.059 1.495; H -1.813 -1.731 2.560"}}, {"species": "SiCl3", "name": "silicon trichloride", "formula": "Cl3Si", "spin": "doublet", "⟨S²⟩_in_ωB97M-V": 0.752, "starts_relaxed": {"by the learned potential": 16, "by DFT, until clearly higher": 3}, "in_PBE0-D3(BJ)": {"bonds_to_the_centre": [{"ligand": "Cl", "count": 3, "distances_Å": {"Si–Cl": 2.043}, "bond_order": 0.97, "relaxed_force_constant_N_per_m": 277, "ligand's_intrinsic_charge_e": -0.28}], "angles_degrees": {"Cl–Si–Cl": [109]}, "centre's_charge_e": {"intrinsic": 0.83, "Bader": 2.2}, "centre's_intrinsic_spin_population": 0.73, "dipole_moment_D": 0.56, "highest_filled_level_eV": -7.11, "orbital_gap_eV": 3.62, "zero_point_energy_kJ_per_mol": 13.2, "entropy_at_298_K_J_per_mol_K": 320, "strongest_harmonic_infrared_bands_[cm⁻¹,km/mol]": [[162, 2], [237, 5], [470, 19], [586, 336]], "atoms_Å": "Si 0.000 0.000 0.000; Cl 1.492 -1.090 -0.872; Cl 0.584 1.951 0.158; Cl -0.384 -0.747 1.862"}}, {"species": "OiPr", "name": "isopropoxyl radical", "formula": "C3H7O", "smiles": "CC(C)[O]", "spin": "doublet", "⟨S²⟩_in_ωB97M-V": 0.754}], "run_times": ["search over shapes, conformers and spins, with the learned potential OrbMol-v2, 3 runs (4 to 15 atoms): 11 to 61 s each on 4 vCPUs (AMD EPYC).", "PBE0-D3(BJ) relaxations and vibrations, in the DFT code (15 atoms): 242 s on 8 vCPUs (AMD EPYC).", "single points in four functionals, with PBE0's charges and bond orders, in the DFT code (15 atoms): 97 s on 8 vCPUs (AMD EPYC).", "PBE0-D3(BJ) relaxations and vibrations, in the DFT code, 2 runs (4 to 11 atoms): 35 to 69 s each on 4 vCPUs (AMD EPYC).", "single points in four functionals, with PBE0's charges and bond orders, in the DFT code, 2 runs (4 to 11 atoms): 15 to 49 s each on 4 vCPUs (AMD EPYC).", "CCSD(T) in a triple-zeta basis, and MP2 in a quadruple-zeta one, in the DFT code (15 atoms): 285 s on 16 vCPUs (AMD EPYC).", "CCSD(T) in a triple-zeta basis, and MP2 in a quadruple-zeta one, in the DFT code, 2 runs (4 to 11 atoms): 19 to 95 s each on 8 vCPUs (AMD EPYC).", "PBE0-D3(BJ) single points of the two unrelaxed fragments, in the DFT code (11 atoms): 11 s on 4 vCPUs (AMD EPYC)."]}